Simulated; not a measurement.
{"formula": "C6H3Br3N2", "space_group": "Pca2_1", "property": "electric field gradients and quadrupole couplings", "method": {"name": "r²SCAN+rVV10", "program": "dft", "known_error": "In our tests on 74 crystals, 83 quadrupole couplings of various elements lay typically 10% from the measured ones, and within 25% four times in five, though small ones can be far off."}, "notes": ["The gradients are for atoms at rest. Vzz is the tensor's principal value of largest size. A coupling is the size of eQVzz/h, for the isotope's tabulated quadrupole moment Q (Stone, IAEA, INDC(NDS)-0833, 2021). A site's number counts its element's sites in the structure's order.", "Our tests had no ²H, and no ¹⁴N in a molecule. Where water or a CH₃, NH₃ or NH₄ group turns, a measured coupling is an average, and can be far smaller.", "The remaining notes are on the crystal's structure and ground state.", "In a crystal of molecules, the gap in r²SCAN+rVV10 was typically 35 to 45% narrower than by G₀W₀ in our tests."], "structure": {"cell": {"a": 7.612, "b": 7.039, "c": 15.583}, "sites": [["C", "4a", 0.0938, 0.1229, 0], ["C", "4a", 0.1097, 0.4108, 0.3086], ["C", "4a", 0.1589, 0.2808, 0.0406], ["C", "4a", 0.1739, 0.3269, 0.6805], ["C", "4a", 0.207, 0.3737, 0.2502], ["C", "4a", 0.2194, 0.0226, 0.1126], ["H", "4a", 0.024, 0.445, 0.3606], ["H", "4a", 0.0611, 0.2469, 0.7045], ["H", "4a", 0.1228, 0.4555, 0.6505], ["N", "4a", 0.1321, 0.9625, 0.0454], ["N", "4a", 0.2418, 0.2137, 0.1137], ["Br", "4a", 0.0286, 0.8891, 0.3966], ["Br", "4a", 0.1474, 0.5393, 0.0171], ["Br", "4a", 0.1908, 0.8684, 0.6993]], "relaxed_in": "r²SCAN+rVV10", "starting_structure": "a measured one from the Crystallography Open Database"}, "values": {"sites": {"C1": {"Vzz_1e21_V_per_m2": 2.14, "asymmetry": 0.23}, "C2": {"Vzz_1e21_V_per_m2": -2.65, "asymmetry": 0.34}, "C3": {"Vzz_1e21_V_per_m2": 2.84, "asymmetry": 0.46}, "C4": {"Vzz_1e21_V_per_m2": 3.51, "asymmetry": 0.63}, "C5": {"Vzz_1e21_V_per_m2": -2.14, "asymmetry": 0.09}, "C6": {"Vzz_1e21_V_per_m2": 2.16, "asymmetry": 0.24}, "H1": {"Vzz_1e21_V_per_m2": 3.14, "asymmetry": 0.01, "isotope": "2H", "quadrupole_coupling_size_MHz": 0.217, "highest_NQR_line_MHz": 0.164}, "H2": {"Vzz_1e21_V_per_m2": 2.65, "asymmetry": 0.07, "isotope": "2H", "quadrupole_coupling_size_MHz": 0.183, "highest_NQR_line_MHz": 0.141}, "H3": {"Vzz_1e21_V_per_m2": 2.65, "asymmetry": 0.07, "isotope": "2H", "quadrupole_coupling_size_MHz": 0.183, "highest_NQR_line_MHz": 0.141}, "N1": {"Vzz_1e21_V_per_m2": -7.19, "asymmetry": 0.39, "isotope": "14N", "quadrupole_coupling_size_MHz": 3.55, "highest_NQR_line_MHz": 3.02}, "N2": {"Vzz_1e21_V_per_m2": -6.99, "asymmetry": 0.05, "isotope": "14N", "quadrupole_coupling_size_MHz": 3.46, "highest_NQR_line_MHz": 2.64}, "Br1": {"Vzz_1e21_V_per_m2": 80.0, "asymmetry": 0.03, "Vzz_axis": "towards a neighbouring C", "isotope": "79Br", "quadrupole_coupling_size_MHz": 597, "highest_NQR_line_MHz": 298}, "Br2": {"Vzz_1e21_V_per_m2": 83.1, "asymmetry": 0.02, "Vzz_axis": "towards a neighbouring C", "isotope": "79Br", "quadrupole_coupling_size_MHz": 620, "highest_NQR_line_MHz": 310}, "Br3": {"Vzz_1e21_V_per_m2": 80.1, "asymmetry": 0.1, "Vzz_axis": "towards a neighbouring C", "isotope": "79Br", "quadrupole_coupling_size_MHz": 598, "highest_NQR_line_MHz": 300}}}, "ground_state": {"method": "r²SCAN+rVV10", "program": "dft", "energy_above_hull_meV_per_atom": 469, "magnetic_order": "none"}, "notes_on_the_results": {"notes": ["By Löwdin's projections, Br1's p orbital along the axis of Vzz holds 1.16 electrons, and the two across it 1.94 each on average; Br2's p orbital along the axis of Vzz holds 1.13 electrons, and the two across it 1.93 each on average; Br3's p orbital along the axis of Vzz holds 1.15 electrons, and the two across it 1.93 each on average. These counts move charge from anions to cations, so they compare only between sites with like neighbours, and to about 0.03 electron. In our tests such counts followed large changes of a gradient, but not always those of about 10%."]}, "run_times": {"this_property": ["r²SCAN+rVV10 single point with electric field gradients (56 atoms, 48 k-points): 50 s on 16 vCPUs (Intel Xeon).", "r²SCAN+rVV10 single point (56 atoms, 48 k-points): 65 s on 16 vCPUs (Intel Xeon).", "Together these used 31 vCPU-minutes."]}}